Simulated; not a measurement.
{"material": "amorphous As₉Se₉₁", "nominal_atomic_percent": {"As": 9.0, "Se": 91.0}, "how_its_cells_were_made": "A learned potential (a NEP) cooled 6 melts of about 100 atoms (starting temperature 1200 K) at 0.7 K/ps, under 0.3 GPa, and another, PET-MAD, annealed them. VASP, in r²SCAN+rVV10 without spin, then relaxed each glass's atoms and volume at 0 K. The melts were cooled under a load, which was chosen to bring six trial glasses near their measured densities. So fast a quench leaves more disorder than a real glass has, and the composition may really crystallise or unmix.", "cell": "Number 4 of 6. One cell's values scatter about the glass's.", "atoms_in_the_cell": {"As": 8, "Se": 90}, "structure": {"method": "A learned potential's quench, last relaxed in r²SCAN+rVV10 by our DFT code.", "cubic_cell_side_angstrom": 14.411, "positions_angstrom": {"As": [[12.17, 2.36, 7.69], [9.93, 3.95, 9.71], [13.46, 12.96, 9.83], [3.83, 5.66, 2.34], [3.57, 5.01, 12.35], [0.58, 13.64, 2.32], [7.79, 10.5, 11.46], [0.27, 9.69, 11.68]], "Se": [[12.67, 0.91, 4.51], [9.55, 2.9, 3.85], [7.98, 8.42, 14.16], [5.08, 6.8, 4.03], [5.92, 13.39, 10.06], [1.76, 3.26, 3.54], [11.17, 7.97, 8.96], [4.28, 9.07, 6.9], [7.53, 7.58, 9.47], [3.13, 0.75, 0.64], [5.26, 7.22, 9.87], [6.73, 0.96, 2.52], [13.92, 6.84, 1.51], [12.8, 11.15, 11.26], [0.37, 11.26, 2.65], [7.6, 1.22, 12.75], [2.37, 6.07, 5.78], [2.41, 2.9, 12.17], [1.68, 1.34, 4.93], [0.84, 0.85, 8.76], [13.75, 2.32, 0.75], [7.13, 5.59, 6.92], [3.87, 5.05, 7.27], [1.4, 13.5, 0.06], [8.09, 8.38, 4.77], [2.62, 14.04, 3.59], [4.98, 1.03, 7.02], [7.49, 3.56, 12.21], [1.9, 13.45, 7.66], [2.12, 8.27, 6.72], [4.3, 11.7, 10.19], [5.84, 13.32, 1.99], [7.83, 9.87, 9.1], [4.74, 10.19, 4.84], [9.06, 6.62, 6.04], [8.96, 0.46, 8.86], [6.56, 6.73, 13.33], [7.58, 12.04, 6.26], [11.67, 9.57, 7.32], [13.96, 3.55, 2.74], [10.87, 11.22, 0.0], [13.35, 7.33, 9.64], [13.3, 7.75, 11.96], [2.73, 4.01, 9.01], [4.9, 0.98, 9.36], [2.03, 6.08, 13.92], [7.18, 7.32, 2.92], [13.21, 3.61, 9.46], [7.51, 3.8, 9.88], [10.51, 1.64, 10.26], [10.64, 5.91, 13.84], [5.04, 8.04, 12.07], [11.37, 0.23, 13.27], [12.07, 13.23, 0.55], [7.08, 1.88, 6.33], [13.46, 6.94, 5.16], [0.7, 14.37, 10.94], [10.48, 4.82, 2.94], [11.65, 4.13, 12.68], [8.82, 12.93, 4.46], [9.38, 12.33, 11.41], [11.58, 8.35, 5.27], [13.11, 8.83, 0.56], [3.21, 12.09, 12.26], [5.47, 4.37, 1.05], [9.88, 12.76, 9.16], [13.92, 5.18, 7.82], [4.89, 2.47, 2.4], [12.11, 11.79, 5.07], [0.52, 7.68, 3.46], [9.36, 8.88, 12.34], [9.31, 1.04, 14.28], [3.97, 1.34, 12.98], [10.83, 1.08, 3.05], [13.85, 3.88, 13.41], [13.7, 3.45, 6.15], [12.07, 13.83, 6.23], [0.57, 9.98, 14.07], [0.0, 11.29, 4.95], [6.41, 12.59, 14.16], [6.55, 3.93, 5.31], [4.65, 11.11, 13.86], [2.19, 5.77, 10.51], [3.4, 7.45, 0.82], [8.38, 11.56, 2.59], [10.17, 3.74, 7.33], [9.19, 4.94, 0.94], [0.49, 11.68, 8.36], [10.34, 10.3, 2.08], [5.3, 12.31, 5.7]]}}, "density": {"method": "The volume that VASP's r²SCAN+rVV10 gave after the learned potential's quench.", "known_error": "It was about 4% under the measured density in 32 chalcogenide glasses and films.", "g_per_cm3": 4.28}, "thermal_conductivity": {"method": "Calculated by the harmonic theory of Allen and Feldman, in r²SCAN+rVV10 without spin, by our plane-wave PAW DFT code. That relaxed the cell's atoms again at its volume, to 0.003 eV/Å, and found its force constants by perturbation theory, at 300 eV and Γ. They were interpolated to 4×4×4 wavevectors, with the long-ranged forces of the Born charges. A mode's diffusivity sums its couplings to the others by the heat flux, and we gave that sum's delta function a Gaussian's standard deviation of 0.35 meV, which is four spacings of the lower half of the modes. The modes have Bose–Einstein statistics, and the structure is frozen at every temperature. Anharmonicity, the long free paths of sound waves, any electrons' heat and a film's interfaces are left out.", "known_error": "It usually reads low, and it failed its check on changes. For about 35 chalcogenide glasses and films at room temperature, it gave a median of about 0.75 of the measured value, and 0.6 to 1.15 for eight in ten. Most bulk selenides read about 0.7, as did Ge₂Sb₂Te₅, the best-measured film, while one laboratory's films and two Te-rich glasses mostly read high. It followed the changes among bulk Ge–Ga–Se glasses, but among like tellurides it did worse than assuming none. Other temperatures are unchecked, and many such glasses soften or crystallise below 600 K.", "at_300_k_w_per_m_k": 0.131, "along_x_y_and_z_at_300_k_w_per_m_k": [0.108, 0.131, 0.153], "by_temperature_w_per_m_k": {"100 K": 0.12, "150 K": 0.126, "200 K": 0.129, "250 K": 0.13, "300 K": 0.131, "400 K": 0.132, "500 K": 0.132, "600 K": 0.132}}, "dielectric_response": {"method": "Perturbation theory in r²SCAN+rVV10 by our DFT code, on one shifted k-point, with the ions' part from the harmonic modes at Γ. One soft mode can dominate that part in a cell.", "known_error": "These weren't checked against measurements, and defect levels in a quenched cell's gap can inflate them. In 99 chalcogenide cells the electronic constant was a median 6% above that of a method in VASP, and the static one 9%.", "electronic_dielectric_constant": 7.5, "static_dielectric_constant": 8.95, "mean_born_charges_e": {"As": 1.62, "Se": -0.14}}, "run_times": ["r²SCAN+rVV10 relaxation, perturbation theory with a field and Allen–Feldman sums in our DFT code (98 atoms): 1,059 s on 16 vCPUs (AMD EPYC)."]}